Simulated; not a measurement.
{"formula": "In1.25La0.75O3", "space_group": "Ia-3", "property": "random alloy", "of": {"alloy": "(In1-xLax)2O3", "x": 0.375}, "method": {"name": "r²SCAN on a special quasirandom cell of 120 atoms, at 0 K and without the entropy of mixing; the gap is HSE06's without spin–orbit coupling, self-consistent on one k-point, plus what a dense mesh adds in the end members, and with degenerate band edges averaged", "program": "The DFT code, and icet 4.0 for the arrangement", "known_error": "In our tests on 31 oxides and halides of Zn, Cd, Ga, In, Ge, Sn or Sb, HSE06's gap was nearly always narrower than the measured one, by 0.55 eV on average."}, "notes": ["The distances are means over each shared site's 6 nearest atoms.", "La is spread evenly over 2 kinds of site, though real atoms may prefer one.", "The formation energy is relative to double hcp La, tetragonal In and O₂ molecules.", "Our list of phases has no other structure of this formula, so none was compared."], "caution": "Some of these results are doubtful; see the notes after them.", "structure": {"cell": {"a": 10.608}, "sites": [[{"In": 0.625, "La": 0.375}, "8a", 0, 0, 0], [{"In": 0.625, "La": 0.375}, "24d", 0.2806, 0, 0.25], ["O", "48e", 0.0976, 0.1409, 0.6296]], "relaxed_in": "r²SCAN", "starting_structure": "one between the relaxed In2O3 and La2O3, both begun in the structure of In2O3, which is a measured one from the Crystallography Open Database"}, "values": {"band_gap_eV": 3.2, "band_gap_with_spin_orbit_eV": 3.18, "gap_type": null, "bowing_at_this_x_eV": null, "end_members_gaps_in_this_structure_eV": {"In2O3": 2.6, "La2O3": 4.92}, "mixing_energy_meV_per_atom": 80.3, "interaction_parameter_eV_per_shared_site": 0.856, "formation_energy_eV_per_atom": -2.457, "density_g_per_cm3": 6.58, "volume_Å3_per_atom": 14.92, "volume_above_vegards_law_percent": -0.2, "mean_nearest_neighbour_distances_Å": {"In–O": 2.22, "La–O": 2.41}}, "ground_state": {"method": "r²SCAN", "program": "dft", "energy_above_hull_meV_per_atom": 105}, "notes_on_the_results": {"notes": ["The valence top has only 40% of its weight at Γ, unlike an end member's, so the gap counts as neither direct nor indirect. It may be narrower in a larger cell.", "The gap with spin–orbit coupling is HSE06's, less the 0.02 eV that the coupling takes from r²SCAN's gap in this cell.", "The bowing has no value, since a band edge is unlike the end members'. Taken as they stand, the gaps would give 1.44 eV.", "That figure is of the gap at Γ, which is 2.60 eV in In2O3 and 5.09 in La2O3.", "Among measured and predicted phases the hull is of LaInO3 (Pnma) and In2O3 (Ia-3), and lies 25 meV per atom below the end members in this structure, from which the mixing energy is taken.", "The structure is the supercell's average, in In2O3's symmetry, and the atoms lie up to 0.43 Å from its sites. A learned potential took the relaxation's first steps, and DFT finished it."]}, "run_times": {"this_property": ["The learned potential PET-MAD, first guess at the structure, which DFT may not use, 2 runs (40 atoms): 12 to 16 s each on 4 vCPUs (Intel Xeon).", "r²SCAN single point, 4 runs (40 atoms): from 15 s (24 k-points) to 81 s (2×2×2 k-mesh, spin-polarised) on 4 vCPUs, summing to 2.7 min.", "r²SCAN single point (40 atoms, 5×5×5 k-mesh): 3 s on one H100 GPU.", "r²SCAN single point, 2 runs (40 atoms): 10 s (4×4×4 k-mesh) and 31 s (3×3×3 k-mesh, spin-polarised) on 16 vCPUs.", "r²SCAN relaxation (40 atoms, 3×3×3 k-mesh, 6 steps): 6 s on one H100 GPU.", "r²SCAN relaxation, 4 runs: from 10 s (40 atoms, 2×2×2 k-mesh, 2 steps) to 18 min (120 atoms, 2×2×2 k-mesh, 6 steps) on 16 vCPUs (AMD EPYC), summing to 21 min.", "r²SCAN single point with band energies (40 atoms, 3×3×3 k-mesh, bands at 25 k-points): 3 s on one H100 GPU.", "r²SCAN single point with band energies, 3 runs (40 atoms): from 14 s (3×3×3 k-mesh, bands at 2 k-points) to 2.5 min (3 k-points, bands at 3 k-points) on 4 vCPUs (Intel Xeon), summing to 3.9 min.", "r²SCAN single point with band energies, 4 runs: from 11 s (40 atoms, 3×3×3 k-mesh, bands at 14 k-points) to 8.4 min (120 atoms, 1 k-point, bands at 14 k-points) on 16 vCPUs, summing to 9.5 min.", "The learned potential PET-MAD, relaxations of the shaken end members, with the choice of their supercell (120 atoms): 73 s on 4 vCPUs (Intel Xeon).", "HSE06 single point with band energies (40 atoms, 3×3×3 k-mesh, bands at 3 k-points): 6.0 min on 32 vCPUs (Intel Xeon).", "HSE06 single point with band energies, 3 runs (40 atoms, bands at 3 k-points): from 1.9 min to 5.2 min (both of those: 3 k-points) on 16 vCPUs (Intel Xeon), summing to 11 min.", "icet and the learned potential PET-MAD, search for a special quasirandom structure, and its relaxation to start DFT from (120 atoms): 63 s on 4 vCPUs (Intel Xeon).", "r²SCAN+SOC single point with band energies, 2 runs (40 atoms, 3 k-points, bands at 3 k-points): 5.1 to 34 min each on 4 vCPUs (Intel Xeon).", "r²SCAN+SOC single point with band energies (120 atoms, 1 k-point, bands at 1 k-point): 50 min on 16 vCPUs (Intel Xeon).", "HSE06 single point with unfolded bands, 2 runs (120 atoms, 1 k-point): 22 min (bands at 2 k-points) and 86 min (bands at 1 k-point) on 16 vCPUs.", "Together these used 60 vCPU-hours and 11 s of an H100.", "Its runs, timed or not, include those on its pure end members."]}}